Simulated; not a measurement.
{"formula": "FeP3O9", "space_group": "Cc", "property": "altermagnetism and spin splitting", "method": {"name": "r²SCAN+U (U = 2.5 eV on Fe)", "program": "dft", "known_error": "Its classing of a given order agreed with a second analysis for all 137 antiferromagnets in our tests, and r²SCAN overstated the largest splitting by 40% in the one metal that we set against photoemission (Yang et al., arXiv:2405.12575)."}, "notes": ["A mean splitting is over a k-mesh with points where symmetry allows no splitting, which in our tests made it typically 5% too low, and can hide most of a small one.", "The remaining notes are on the crystal's structure and ground state.", "In our tests on oxides, the gap in r²SCAN with a U missed measured ones by 0.5 eV on average, and was about as often too wide as too narrow.", "r²SCAN+U can choose the wrong magnetic order, or give one to a crystal that really has none."], "structure": {"cell": {"a": 13.205, "b": 19.171, "c": 9.456, "beta": 126.96}, "sites": [["Fe", "4a", 0, 0.0786, 0], ["Fe", "4a", 0.0022, 0.4108, 0.0027], ["Fe", "4a", 0.4811, 0.2564, 0.9662], ["P", "4a", 0.1295, 0.1949, 0.3043], ["P", "4a", 0.131, 0.1365, 0.8134], ["P", "4a", 0.1442, 0.4728, 0.8358], ["P", "4a", 0.2245, 0.3552, 0.708], ["P", "4a", 0.2522, 0.3136, 0.256], ["P", "4a", 0.266, 0.0206, 0.7769], ["P", "4a", 0.3479, 0.1379, 0.6556], ["P", "4a", 0.352, 0.1989, 0.1529], ["P", "4a", 0.3627, 0.469, 0.6765], ["O", "4a", 0.0184, 0.2132, 0.3006], ["O", "4a", 0.0314, 0.1084, 0.8261], ["O", "4a", 0.0477, 0.4644, 0.8683], ["O", "4a", 0.0883, 0.1688, 0.6427], ["O", "4a", 0.1004, 0.1622, 0.1405], ["O", "4a", 0.1265, 0.4691, 0.2187], ["O", "4a", 0.1294, 0.3073, 0.565], ["O", "4a", 0.1329, 0.3365, 0.0843], ["O", "4a", 0.1511, 0.0141, 0.1232], ["O", "4a", 0.1523, 0.401, 0.761], ["O", "4a", 0.2168, 0.1435, 0.4647], ["O", "4a", 0.2163, 0.1912, 0.9675], ["O", "4a", 0.2209, 0.26, 0.3548], ["O", "4a", 0.232, 0.0772, 0.8652], ["O", "4a", 0.2622, 0.4079, 0.6158], ["O", "4a", 0.2813, 0.4763, 0.021], ["O", "4a", 0.3329, 0.0625, 0.709], ["O", "4a", 0.3348, 0.2712, 0.2159], ["O", "4a", 0.3383, 0.3672, 0.3875], ["O", "4a", 0.3399, 0.3254, 0.8723], ["O", "4a", 0.3546, 0.1903, 0.7773], ["O", "4a", 0.3654, 0.0225, 0.4297], ["O", "4a", 0.3743, 0.1428, 0.2775], ["O", "4a", 0.3958, 0.5013, 0.3451], ["O", "4a", 0.4514, 0.21, 0.1268], ["O", "4a", 0.4544, 0.1377, 0.6417], ["O", "4a", 0.4718, 0.4462, 0.6792]], "relaxed_in": "r²SCAN+U (U = 2.5 eV on Fe)", "starting_structure": "a measured one from the Crystallography Open Database"}, "values": {"is_altermagnet": true, "largest_spin_moment_within_a_sphere_μB": 4.11, "wave_type": "d", "mean_splitting_in_the_top_1_eV_of_filled_states_eV": 0.007, "mean_splitting_in_the_bottom_1_eV_of_empty_states_eV": 0.001, "largest_splitting_in_those_filled_states_eV": 0.056, "is_clearly_below_other_sorts_of_order": true, "best_other_order_less_best_altermagnet_meV_per_magnetic_atom": 0.6}, "ground_state": {"method": "r²SCAN+U", "program": "dft", "energy_above_hull_meV_per_atom": 0, "magnetic_order": "antiferromagnetic"}, "notes_on_the_results": {"notes": ["In the calculated order, spins are opposed in all of the Fe1–Fe2 pairs at 5.31 Å and in all of the Fe3–Fe3 pairs at 5.34 Å. An element's sites are numbered as they come in the structure. The real crystal's pattern can be another.", "It is an altermagnet, of d-wave type. No translation or inversion takes one spin's atoms to the other's, but a glide reflection does. So the two spins' bands are split, with a sign that changes across two surfaces through Γ. Of the orders that were searched, the best that isn't an altermagnet lies 0.6 meV per Fe higher. That compares the best order of each sort on the structure and k-points of the search's rougher runs, and so leaves out what each gains by relaxing. An order that alternates from cell to cell is no altermagnet. For each of the 5 distinct ways to double the cell, the one that is most like this order was also run, with no atom moved from this order's own relaxed structure. The lowest of those, which alternates across the (110) planes, lies 0.7 meV per Fe higher. The energy that is given for the best other order counts the lowest of the doubled cells too.", "The splittings leave out spin–orbit coupling, and are between each band and the same band of the other spin at its k-point. The largest splitting found in the top 1 eV of the filled states is 0.056 eV, between −1.03 and −0.97 eV from the valence top, at the zone-boundary point k = (0.5, 0.5, −0.5). Bands are paired in order of energy, which understates a splitting where they cross. Here k is in the reciprocal axes of the conventional cell."]}, "run_times": {"this_property": ["r²SCAN+U single point, 6 runs (spin-polarised): from 2.2 min to 4.7 min (both of those: 156 atoms, 16 k-points) on 16 vCPUs (AMD EPYC), summing to 18 min."]}}